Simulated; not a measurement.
{"formula": "RhPt9Ga2", "space_group": "P4/mmm", "property": "orbital make-up of the electronic states", "method": {"name": "r²SCAN, with Löwdin's projections of the states", "program": "our DFT code", "known_error": "In our tests on 61 crystals, our DFT code and VASP agreed within 0.05 eV on a centre and 1 point on a share nine times in ten, but another choice of orbitals often changes a share by 10 to 60% of itself, and typically moves a centre by 0.1 eV, or by 0.3 for an early metal's d and 0.7 for a metal's p."}, "notes": ["Our DFT code projects the states on free atoms' orbitals, made orthogonal by Löwdin's method, and our own script averages over energy, so counts and shares are approximate.", "A shell's centre is the mean energy of the middle 80% of its filled states, over all its element's atoms, and its marks are the means around their 10% and 90% points. Its count includes its share of the bonds, so a formally empty shell has one too.", "Energies are from the Fermi level, and states are counted down to −12 eV, or −17 for Ga 4s and Ga 4p. A shell may have gaps between its marks, so its centre is a mean and needn't be a level. Weight in a distant band can pull a mark far out, and the centre too.", "Densities of states are of both spins, and are converged to about 5%, except beside narrow peaks and in dips. Those at the Fermi level are averaged over about 0.1 eV, so beside a steep edge they take in its tail.", "The rest of the states lies in shells that aren't named, such as most elements' outer s, or in no orbital, as between the atoms. Most metals' empty p shells aren't projected on, so their neighbours' counts and shares take in part of that weight.", "These states are calculated without spin–orbit coupling, which would split Pt 5d.", "The remaining notes are on the crystal's structure and ground state.", "The magnetic orders were compared without spin–orbit coupling, which is strong on Rh, and can change which is lowest.", "r²SCAN can give a metal moments that are too large, or that the real one lacks, and can choose the wrong order."], "caution": "The crystal's structure or ground state is in some doubt; see the notes after the results.", "structure": {"cell": {"a": 3.918, "c": 11.695}, "sites": [["Rh", "1a", 0, 0, 0], ["Pt", "1c", 0.5, 0.5, 0], ["Pt", "2e", 0, 0.5, 0.5], ["Pt", "2h", 0.5, 0.5, 0.3339], ["Pt", "4i", 0, 0.5, 0.1685], ["Ga", "2g", 0, 0, 0.3334]], "relaxed_in": "r²SCAN", "starting_structure": "a calculated one from the Alexandria database"}, "values": {"filled_shells": {"Rh 4d": {"electrons_per_atom": 8.2, "centre_eV": -2.67, "lower_mark_eV": -5.7, "upper_mark_eV": -0.4}, "Pt 5d": {"electrons_per_atom": 8.9, "centre_eV": -3.56, "lower_mark_eV": -6.1, "upper_mark_eV": -1.0}, "Ga 4s": {"electrons_per_atom": 1.2, "centre_eV": -7.4, "lower_mark_eV": -10.0, "upper_mark_eV": -1.2}, "Ga 4p": {"electrons_per_atom": 2.1, "centre_eV": -5.11, "lower_mark_eV": -8.0, "upper_mark_eV": -1.8}}, "states_at_the_fermi_level_per_eV_per_atom": 0.98, "mean_states_per_eV_per_atom_in_ranges_from_the_fermi_level": {"−1.5 to 0 eV": 0.94, "−0.3 to 0 eV": 0.99, "0 to 0.3 eV": 0.79, "0 to 1.5 eV": 0.44}, "shares_at_the_fermi_level_percent": {"Pt 5d": 74, "Rh 4d": 17, "Ga 4p": 2, "Ga 4s": 2, "the rest": 5}, "states_at_the_fermi_level_per_eV_per_atom_of_its_element": {"Rh 4d": 2.03, "Pt 5d": 0.98, "Ga 4s": 0.093, "Ga 4p": 0.11}}, "ground_state": {"method": "r²SCAN", "program": "our DFT code", "energy_above_hull_meV_per_atom": 39, "magnetic_order": "antiferromagnetic", "kind_of_order_is_decided_in_this_method": false}, "notes_on_the_results": {"notes": ["Within 1.5 eV of the Fermi level the density of states, per eV and atom and averaged over about 0.1 eV, is highest (1.36) at the lower end of that range. Within 1.5 eV of the Fermi level it is lowest (0.16) at +1.20 eV.", "The remaining notes are on the crystal's structure and ground state.", "The magnetic order is undecided, since the lowest states are too close to rank with confidence."]}, "run_times": {"this_property": ["Our DFT code, r²SCAN single point with density of states, 2 runs (24 atoms, 12×12×12 k-mesh for the density of states, spin-polarised): 5.9 min (7×7×7 k-mesh) and 8.1 min (10×10×10 k-mesh) on 16 vCPUs (Intel Xeon)."]}}